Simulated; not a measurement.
{"material": "amorphous SiO₂/largely crystalline HfO₂ with an oxide layer of 50% Ba and 50% Nd", "family": "dipole layers between amorphous silica and largely crystalline hafnia", "design": {"dopant": "Ba", "codopant": "Nd", "share": 50}, "added_cations_1e14_per_cm2": {"Ba": 3.63, "Nd": 3.63}, "method": "Learned potentials made this structure. NEP89 quenched the two films, and PET-MAD relaxed them, and then, with every mass set to 25 u, melted the middle of the stack at 5000 K, held it at 3200 K for 4.5 ps, cooled it to 1400 K in 9 ps and then to 100 K, and relaxed it. r²SCAN in our DFT code at 500 eV (PAW, Γ point, dipole correction) then relaxed it for up to 12 steps, towards 0.12 eV/Å. Atoms tagged 0 stayed where the potentials put them, and those tagged 2 moved as one body. The undoped stacks' and crystalline oxides' values were calculated beforehand in our DFT code, with the same PAW files. A threshold shift is the vacuum step of a blank, which is the same stack with a layer of HfO₂, less this stack's. The learned potential is poor for open 4f shells, so it melted La in place of Nd, and only the DFT relaxation tells the two apart. There Nd is trivalent, with its 4f electrons held in the core, so their levels are left out of the gap.", "check_against_measurements": "This method missed its check: for six elements, differences between mean shifts were 0.32 V off, where 0.25 was allowed and predicting no change gives 0.44. That supports a large change's direction, and not its size. The other quantities are unchecked. No measured shift was compared for Ba. No measured shift was compared for Nd.", "limits": "There is no silicon channel, gate metal or fixed charge, and the layer was put at the interface by hand. The potentials have no explicit long-range electrostatics. PET-MAD's energies favour large dipoles more than r²SCAN's do, so it probably exaggerates differences between layers. The slab's free faces can set its gap. The melt's height is fixed by an assumed volume for each oxide, which the added thickness mostly repeats.", "note": "This is one small glass. Its step scatters from glass to glass by 0.6 to 1.2 V, depending on the layer, so only the mean of many is a prediction. A state's shares are as our DFT code divides it among the atoms, and another division would give other shares.", "caution": "Some of these results are doubtful; see the notes after them.", "zero_of_the_shifts": "The blank only adds HfO₂ to HfO₂, which should shift nothing, yet its vacuum step lies 0.26 ± 0.05 V from that of the stack with no layer, for an unknown cause. So the zero of these shifts is unsure by about that much, and those from the blank were mostly more negative than the measured ones.", "threshold_shift_of_all_cells_V": {"mean": -1.04, "standard_error": 0.076, "cells": 128, "mean_from_the_stack_with_no_layer": -0.775}, "r2SCAN": {"vacuum_step_hafnia_less_silica_eV": -0.127, "slab_gap_eV": 3.944, "highest_filled_state_shares": {"O": 0.95, "Si": 0.0, "Hf": 0.02, "Ba": 0.01, "Nd": 0.02}, "lowest_empty_state_shares": {"O": 0.67, "Si": 0.32, "Hf": 0.0, "Ba": 0.01, "Nd": 0.01}, "threshold_shift_V": -1.291, "largest_force_left_eV_per_angstrom": 1.338, "dopants": {"Ba": {"effective_coordination_number": 5.54, "oxygen_bond_angstrom": 2.713, "share_of_its_oxygens_on_Si": 0.5, "share_of_its_oxygens_on_Hf": 0.5}, "Nd": {"effective_coordination_number": 5.65, "oxygen_bond_angstrom": 2.37, "share_of_its_oxygens_on_Si": 0.33, "share_of_its_oxygens_on_Hf": 0.67}}, "Si_O_Si_bridges": 44, "oxygens_on_one_Si": 8, "O_O_bonds": 0}, "structure_from_the_learned_potentials": {"cell_angstrom": [10.5, 10.5, 30.0], "elements": "O O O O O O Si O O O O O Si Si O O Si O O Si O O Si Si O O O Si O Si Si O O O O O Si O O O Si O O Si Si Si O Si Si Si Si Si O O Si Si O O O O O Si O O Si O O O O O O O Hf O Hf Hf O Hf Hf Hf O Hf O O O O O O O Hf Hf O Hf Hf O O O O Hf O O O Hf O O O O Hf O O O O O Hf O O O Hf Hf Hf O Hf O O O Hf Hf O O O O O O O O O O Hf Hf O O O Hf O Ba Nd O O O Nd Nd Ba O O Ba O Ba O O O Nd O", "tags": "110111010000111101000011111101010110011010100010111110011111100110000001211121212222122121212111212211212112111221112111122221221122122221211122111111111111111111", "positions_angstrom": [[6.634, 1.08, 12.016], [3.07, 0.05, 10.866], [5.738, 10.232, 6.47], [3.92, 5.638, 13.61], [3.49, 3.466, 12.216], [4.698, 2.16, 10.252], [6.43, 6.566, 7.699], [2.189, 5.925, 11.559], [1.25, 0.537, 7.584], [0.655, 1.933, 5.463], [3.642, 8.702, 6.909], [6.142, 5.999, 9.22], [3.875, 10.043, 14.159], [4.9, 6.427, 10.135], [10.045, 1.429, 9.271], [4.411, 0.935, 14.732], [0.728, 7.141, 8.1], [2.245, 2.02, 9.555], [9.621, 7.134, 5.553], [8.644, 1.46, 8.438], [10.139, 5.967, 7.857], [3.02, 0.403, 5.791], [4.747, 3.499, 11.194], [9.459, 0.555, 12.025], [7.09, 8.666, 12.633], [8.598, 10.354, 10.852], [10.282, 6.865, 12.277], [2.796, 4.905, 12.726], [0.461, 9.756, 5.358], [5.719, 8.866, 11.804], [0.999, 1.764, 8.62], [4.431, 4.928, 10.498], [2.16, 6.698, 7.447], [0.817, 7.246, 9.724], [6.033, 9.785, 10.444], [4.944, 6.432, 6.984], [1.363, 0.512, 5.967], [7.519, 1.878, 9.636], [9.091, 10.256, 13.399], [7.773, 0.113, 8.212], [3.573, 1.098, 9.735], [8.379, 9.39, 6.041], [0.564, 7.03, 14.879], [7.14, 9.61, 7.098], [4.124, 10.233, 6.848], [3.674, 7.267, 7.619], [7.092, 9.742, 15.157], [10.28, 2.947, 6.448], [1.095, 7.1, 11.321], [7.928, 9.201, 13.907], [1.934, 10.114, 11.951], [7.127, 0.517, 10.546], [1.554, 4.49, 13.638], [0.056, 8.493, 7.504], [9.87, 8.713, 6.051], [7.275, 2.45, 12.568], [0.555, 0.499, 11.79], [1.676, 8.549, 11.763], [7.347, 2.807, 14.11], [8.761, 7.896, 14.387], [8.931, 2.145, 12.2], [9.252, 5.818, 6.501], [8.962, 2.128, 6.986], [5.298, 7.352, 11.388], [9.851, 6.732, 13.878], [9.746, 4.379, 5.857], [3.961, 7.389, 9.214], [6.796, 8.162, 7.762], [7.65, 5.815, 6.906], [4.055, 0.388, 8.341], [0.745, 3.134, 7.763], [6.262, 3.592, 11.884], [5.317, 6.707, 23.112], [6.982, 4.597, 18.745], [5.375, 0.628, 19.322], [0.076, 2.22, 17.166], [5.316, 2.823, 24.585], [7.186, 7.962, 20.318], [3.567, 4.119, 24.215], [2.016, 0.412, 19.359], [1.817, 2.823, 24.588], [7.068, 9.37, 24.213], [0.067, 0.34, 22.827], [7.067, 2.869, 22.631], [6.836, 9.925, 19.989], [5.319, 8.075, 24.583], [5.317, 0.015, 24.637], [3.951, 9.641, 19.409], [3.565, 2.868, 22.63], [1.821, 5.393, 19.263], [3.567, 9.369, 24.213], [6.913, 7.506, 18.452], [7.065, 4.119, 24.215], [0.003, 3.036, 20.527], [1.705, 0.628, 17.39], [5.34, 3.568, 16.736], [3.567, 0.341, 22.823], [5.344, 7.269, 20.923], [8.815, 6.705, 23.113], [0.07, 8.12, 22.627], [3.47, 6.708, 18.845], [7.061, 1.893, 19.007], [0.067, 9.367, 24.214], [1.903, 1.623, 20.99], [3.568, 5.592, 22.826], [9.009, 3.32, 16.529], [5.268, 1.787, 21.01], [1.816, 6.705, 23.111], [8.824, 1.65, 21.016], [8.892, 4.164, 20.549], [8.92, 0.625, 17.418], [8.817, 8.074, 24.584], [8.816, 0.016, 24.642], [7.069, 3.399, 20.419], [10.424, 1.399, 15.309], [3.292, 4.183, 18.52], [0.068, 2.867, 22.633], [8.63, 0.474, 19.368], [0.054, 7.855, 20.443], [3.592, 3.111, 20.532], [1.601, 9.187, 20.238], [5.318, 1.456, 23.112], [3.568, 8.118, 22.628], [1.817, 5.265, 24.638], [5.316, 5.265, 24.64], [5.169, 5.058, 18.14], [1.817, 1.455, 23.115], [8.818, 2.824, 24.588], [0.08, 1.389, 19.216], [1.502, 3.338, 16.23], [8.813, 5.265, 24.641], [7.066, 5.591, 22.825], [1.853, 6.756, 20.974], [7.07, 8.12, 22.627], [1.816, 8.073, 24.582], [7.069, 0.343, 22.825], [1.818, 0.014, 24.64], [3.5, 7.955, 20.411], [0.066, 4.119, 24.217], [0.431, 6.804, 18.767], [5.169, 4.316, 20.389], [8.799, 6.903, 20.982], [8.819, 1.456, 23.116], [0.065, 5.591, 22.827], [8.933, 5.636, 17.638], [10.22, 3.326, 14.213], [5.224, 6.306, 16.553], [3.608, 1.708, 19.014], [2.358, 10.348, 13.501], [3.478, 2.151, 16.496], [7.186, 1.755, 16.286], [2.594, 5.952, 15.735], [0.405, 3.957, 18.672], [3.706, 8.9, 15.303], [6.289, 5.272, 14.349], [1.82, 4.164, 20.829], [0.547, 9.558, 15.597], [5.481, 0.417, 17.35], [9.226, 9.112, 19.698], [4.66, 9.468, 12.836], [5.612, 8.614, 16.759], [9.023, 5.38, 14.149]]}, "structure_after_r2SCAN": {"cell_angstrom": [10.5, 10.5, 30.0], "elements": "O O O O O O Si O O O O O Si Si O O Si O O Si O O Si Si O O O Si O Si Si O O O O O Si O O O Si O O Si Si Si O Si Si Si Si Si O O Si Si O O O O O Si O O Si O O O O O O O Hf O Hf Hf O Hf Hf Hf O Hf O O O O O O O Hf Hf O Hf Hf O O O O Hf O O O Hf O O O O Hf O O O O O Hf O O O Hf Hf Hf O Hf O O O Hf Hf O O O O O O O O O O Hf Hf O O O Hf O Ba Nd O O O Nd Nd Ba O O Ba O Ba O O O Nd O", "tags": "110111010000111101000011111101010110011010100010111110011111100110000001211121212222122121212111212211212112111221112111122221221122122221211122111111111111111111", "positions_angstrom": [[6.704, 1.212, 12.112], [3.17, 0.215, 10.936], [5.738, 10.232, 6.47], [4.108, 5.663, 13.512], [3.48, 3.504, 12.189], [4.755, 2.246, 10.206], [6.43, 6.566, 7.699], [2.369, 6.036, 11.501], [1.25, 0.537, 7.584], [0.655, 1.933, 5.463], [3.642, 8.702, 6.909], [6.142, 5.999, 9.22], [4.054, 10.158, 14.149], [4.922, 6.462, 10.151], [10.051, 1.426, 9.26], [4.589, 1.123, 14.452], [0.728, 7.141, 8.1], [2.268, 2.054, 9.512], [9.621, 7.134, 5.553], [8.644, 1.46, 8.438], [10.139, 5.967, 7.857], [3.02, 0.403, 5.791], [4.774, 3.544, 11.219], [9.506, 0.698, 12.11], [7.28, 8.658, 12.611], [8.661, 10.463, 10.945], [10.512, 7.002, 12.308], [2.892, 4.994, 12.707], [0.461, 9.756, 5.358], [5.869, 8.888, 11.831], [0.999, 1.764, 8.62], [4.475, 4.962, 10.505], [2.16, 6.698, 7.447], [0.84, 7.244, 9.707], [6.128, 9.878, 10.519], [4.944, 6.432, 6.984], [1.363, 0.512, 5.967], [7.545, 1.908, 9.635], [9.009, 10.579, 13.533], [7.773, 0.113, 8.212], [3.623, 1.176, 9.723], [8.379, 9.39, 6.041], [0.881, 7.307, 14.958], [7.14, 9.61, 7.098], [4.124, 10.233, 6.848], [3.674, 7.267, 7.619], [7.043, 9.467, 15.152], [10.28, 2.947, 6.448], [1.259, 7.188, 11.285], [8.041, 9.264, 13.94], [2.028, 10.206, 11.976], [7.188, 0.625, 10.65], [1.601, 4.726, 13.59], [0.056, 8.493, 7.504], [9.87, 8.713, 6.051], [7.334, 2.602, 12.646], [0.603, 0.552, 11.906], [1.826, 8.67, 11.582], [7.583, 3.117, 14.132], [9.162, 8.186, 14.328], [8.989, 2.308, 12.162], [9.252, 5.818, 6.501], [8.962, 2.128, 6.986], [5.437, 7.39, 11.361], [10.197, 6.965, 13.936], [9.746, 4.379, 5.857], [3.961, 7.389, 9.214], [6.796, 8.162, 7.762], [7.65, 5.815, 6.906], [4.055, 0.388, 8.341], [0.745, 3.134, 7.763], [6.281, 3.674, 11.924], [6.04, 7.311, 22.943], [7.806, 4.718, 18.248], [6.099, 1.158, 19.137], [1.004, 2.817, 16.901], [6.04, 3.427, 24.416], [7.789, 8.412, 20.181], [4.29, 4.723, 24.046], [2.714, 1.034, 19.182], [2.54, 3.428, 24.419], [7.791, 9.974, 24.044], [0.79, 0.944, 22.658], [7.79, 3.473, 22.462], [7.588, 10.328, 19.644], [6.043, 8.679, 24.414], [6.04, 0.619, 24.468], [4.744, 10.141, 19.111], [4.288, 3.472, 22.462], [2.562, 5.988, 19.149], [4.29, 9.974, 24.044], [7.179, 7.492, 18.488], [7.788, 4.723, 24.046], [0.764, 3.632, 20.353], [2.427, 1.099, 17.212], [5.872, 4.162, 16.554], [4.29, 0.945, 22.655], [5.989, 7.836, 20.852], [9.538, 7.309, 22.944], [0.794, 8.724, 22.458], [4.157, 7.454, 18.631], [7.805, 2.333, 18.939], [0.79, 9.971, 24.045], [2.627, 2.242, 20.814], [4.291, 6.196, 22.657], [9.894, 3.942, 16.28], [5.992, 2.328, 20.831], [2.54, 7.309, 22.942], [9.56, 2.217, 20.815], [9.638, 4.765, 20.403], [9.567, 1.25, 17.196], [9.541, 8.678, 24.415], [9.54, 0.62, 24.473], [7.878, 3.904, 20.264], [11.306, 1.995, 15.098], [4.168, 4.906, 18.601], [0.791, 3.471, 22.464], [9.415, 0.991, 19.13], [0.778, 8.468, 20.238], [4.392, 3.742, 20.352], [2.362, 9.814, 20.106], [6.041, 2.06, 22.944], [4.291, 8.722, 22.46], [2.54, 5.869, 24.47], [6.04, 5.869, 24.471], [6.012, 5.744, 17.995], [2.54, 2.059, 22.946], [9.542, 3.429, 24.419], [0.831, 1.996, 18.998], [2.552, 3.85, 16.335], [9.536, 5.869, 24.472], [7.789, 6.195, 22.657], [2.564, 7.356, 20.806], [7.794, 8.724, 22.459], [2.54, 8.678, 24.413], [7.793, 0.947, 22.656], [2.541, 0.619, 24.472], [4.17, 8.577, 20.262], [0.789, 4.723, 24.048], [1.173, 7.411, 18.594], [6.095, 4.908, 20.258], [9.511, 7.545, 20.796], [9.542, 2.061, 22.947], [0.788, 6.196, 22.658], [9.694, 6.254, 17.424], [10.28, 3.564, 13.938], [5.746, 6.802, 16.321], [4.338, 2.288, 18.834], [2.499, 10.297, 13.514], [4.287, 2.433, 16.267], [7.832, 2.957, 16.631], [3.068, 6.331, 15.699], [1.155, 4.605, 18.54], [3.907, 9.188, 15.446], [6.584, 5.899, 14.087], [2.57, 4.76, 20.709], [0.805, 10.031, 15.657], [6.217, 1.076, 17.156], [10.052, 9.624, 19.232], [4.81, 9.408, 12.895], [5.72, 9.034, 16.926], [9.293, 5.664, 14.21]]}, "notes_on_the_results": {"known_limit": "Where our DFT code holds a lanthanide's 4f shell in the core, it uses pslibrary's PAW files with an added f projector. That projector was set by agreement with VASP, so a repeat in VASP isn't wholly independent. "}, "run_times": ["melt and quench of 2 cells with the learned potential PET-MAD, 64 runs (162 atoms): 2,136 to 4,537 s each on 4 vCPUs (AMD EPYC, Intel Xeon).", "r²SCAN relaxation in our DFT code, 128 runs (162 atoms): 134 to 1,223 s each on 16 vCPUs (AMD EPYC, Intel Xeon).", "HSE06 single point in our DFT code, 4 runs (162 atoms): 414 to 756 s each on 16 vCPUs (AMD EPYC, Intel Xeon)."]}